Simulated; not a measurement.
{"series": "Ions by the loss of Br from CFBrX, in the gas", "what_changes": "the ligand X", "about": "These values are gathered from the members' own records, and the series may have further members that aren't given here. A pair of members is compared in the methods that have both. The methods disagree on it if two put it in opposite orders, each by more than any stated margin, and it's otherwise too close to tell if one is within that margin. Signs are counted likewise. A percentage is null where the mean size is within the margin. Agreement between methods doesn't show that they're right.", "quantities": [{"quantity": "the threshold at 0 K of dissociative attachment, with the electron on what is lost, in eV", "methods_and_checks": ["A threshold is the least energy that an electron has to bring for the parts at rest, with no barrier or resonance calculated, and a negative one means that the step gives out energy. Single points in PySCF, in a triple-zeta basis with diffuse functions (quadruple zeta for CCSD(T)), on ωB97X-D3(BJ) structures, with a shared spin–orbit shift and, unless the value is vertical, zero-point energy. A member may never have been made. Each ion has the lowest form that any start reached. Other isomers weren't searched for, and may lie lower. Thresholds of attachment aren't checked against measurements."], "members": [{"member": "e⁻ + CHFBr → CHF + Br⁻ (X = H)", "ωB97M-V": -0.58, "PBE0-D3(BJ)": -0.15, "r²SCAN-D4": -0.22, "B2GP-PLYP-D3(BJ)": -0.43, "CCSD(T)": -0.59}, {"member": "e⁻ + CFClBr → CFCl + Br⁻ (X = Cl)", "ωB97M-V": -1.5, "PBE0-D3(BJ)": -1.12, "r²SCAN-D4": -1.15, "B2GP-PLYP-D3(BJ)": -1.33, "CCSD(T)": -1.49}, {"member": "e⁻ + CFBrI → CFI + Br⁻ (X = I)", "ωB97M-V": -1.26, "PBE0-D3(BJ)": -0.97, "r²SCAN-D4": -1.04, "B2GP-PLYP-D3(BJ)": -1.12, "CCSD(T)": -1.3}], "agreement": {"margin": 0.05, "all methods": {"on_each_member's_sign": {"agree": 3, "disagree": 0}, "on_each_pair's_order": {"agree": 3, "disagree": 0}}, "PBE0-D3(BJ) against ωB97M-V": {"on_each_member's_sign": {"agree": 3, "disagree": 0}, "on_each_pair's_order": {"agree": 3, "disagree": 0}, "mean_difference": 0.367, "mean_absolute_difference_as_percent_of_the_mean_size": 32.9, "mean_absolute_difference_in_changes_between_members_as_percent_of_their_mean_size": 15.2}, "r²SCAN-D4 against ωB97M-V": {"on_each_member's_sign": {"agree": 3, "disagree": 0}, "on_each_pair's_order": {"agree": 3, "disagree": 0}, "mean_difference": 0.31, "mean_absolute_difference_as_percent_of_the_mean_size": 27.8, "mean_absolute_difference_in_changes_between_members_as_percent_of_their_mean_size": 15.2}, "B2GP-PLYP-D3(BJ) against ωB97M-V": {"on_each_member's_sign": {"agree": 3, "disagree": 0}, "on_each_pair's_order": {"agree": 3, "disagree": 0}, "mean_difference": 0.153, "mean_absolute_difference_as_percent_of_the_mean_size": 13.8, "mean_absolute_difference_in_changes_between_members_as_percent_of_their_mean_size": 3.3}, "CCSD(T) against ωB97M-V": {"on_each_member's_sign": {"agree": 3, "disagree": 0}, "on_each_pair's_order": {"agree": 3, "disagree": 0}, "mean_difference": -0.0133, "mean_absolute_difference_as_percent_of_the_mean_size": 1.8, "mean_absolute_difference_in_changes_between_members_as_percent_of_their_mean_size": 5.4}}}, {"quantity": "the threshold at 0 K of dissociative ionisation, in eV", "methods_and_checks": ["A threshold is the least energy that an electron has to bring for the parts at rest, with no barrier or resonance calculated, and a negative one means that the step gives out energy. Single points in PySCF, in a triple-zeta basis with diffuse functions (quadruple zeta for CCSD(T)), on ωB97X-D3(BJ) structures, with a shared spin–orbit shift and, unless the value is vertical, zero-point energy. A member may never have been made. Each ion has the lowest form that any start reached. Other isomers weren't searched for, and may lie lower. The check that follows covers only the members that are marked as within it. On 16 measured thresholds of dissociative ionisation (of halomethanes, three hydrides and three carbonyls), ωB97M-V is off by a mean of 0.25 eV (2.1%), which passes the limit of 3% that was set beforehand, as do its trends."], "members": [{"member": "e⁻ + CFClBr → CFCl⁺ + Br + 2 e⁻ (X = Cl)", "ωB97M-V": 11.86, "PBE0-D3(BJ)": 12.04, "r²SCAN-D4": 12.01, "B2GP-PLYP-D3(BJ)": 11.89, "CCSD(T)": 11.93}, {"member": "e⁻ + CFBrI → CFI⁺ + Br + 2 e⁻ (X = I)", "ωB97M-V": 11.29, "PBE0-D3(BJ)": 11.45, "r²SCAN-D4": 11.4, "B2GP-PLYP-D3(BJ)": 11.29, "CCSD(T)": 11.28}], "agreement": {"margin": 0.05, "all methods": {"on_each_member's_sign": {"agree": 2, "disagree": 0}, "on_each_pair's_order": {"agree": 1, "disagree": 0}}, "PBE0-D3(BJ) against ωB97M-V": {"on_each_member's_sign": {"agree": 2, "disagree": 0}, "on_each_pair's_order": {"agree": 1, "disagree": 0}, "mean_difference": 0.17, "mean_absolute_difference_as_percent_of_the_mean_size": 1.5, "mean_absolute_difference_in_changes_between_members_as_percent_of_their_mean_size": 3.5}, "r²SCAN-D4 against ωB97M-V": {"on_each_member's_sign": {"agree": 2, "disagree": 0}, "on_each_pair's_order": {"agree": 1, "disagree": 0}, "mean_difference": 0.13, "mean_absolute_difference_as_percent_of_the_mean_size": 1.1, "mean_absolute_difference_in_changes_between_members_as_percent_of_their_mean_size": 7.0}, "B2GP-PLYP-D3(BJ) against ωB97M-V": {"on_each_member's_sign": {"agree": 2, "disagree": 0}, "on_each_pair's_order": {"agree": 1, "disagree": 0}, "mean_difference": 0.015, "mean_absolute_difference_as_percent_of_the_mean_size": 0.1, "mean_absolute_difference_in_changes_between_members_as_percent_of_their_mean_size": 5.3}, "CCSD(T) against ωB97M-V": {"on_each_member's_sign": {"agree": 2, "disagree": 0}, "on_each_pair's_order": {"agree": 1, "disagree": 0}, "mean_difference": 0.03, "mean_absolute_difference_as_percent_of_the_mean_size": 0.3, "mean_absolute_difference_in_changes_between_members_as_percent_of_their_mean_size": 14.0}}}, {"quantity": "the threshold at 0 K of dissociative attachment, with the electron on what remains, in eV", "methods_and_checks": ["A threshold is the least energy that an electron has to bring for the parts at rest, with no barrier or resonance calculated, and a negative one means that the step gives out energy. Single points in PySCF, in a triple-zeta basis with diffuse functions (quadruple zeta for CCSD(T)), on ωB97X-D3(BJ) structures, with a shared spin–orbit shift and, unless the value is vertical, zero-point energy. A member may never have been made. Each ion has the lowest form that any start reached. Other isomers weren't searched for, and may lie lower. Thresholds of attachment aren't checked against measurements."], "members": [{"member": "e⁻ + CFClBr → CFCl⁻ + Br (X = Cl)", "ωB97M-V": 0.74, "PBE0-D3(BJ)": 0.99, "r²SCAN-D4": 0.93, "B2GP-PLYP-D3(BJ)": 0.81, "CCSD(T)": 0.77}, {"member": "e⁻ + CFBrI → CFI⁻ + Br (X = I)", "ωB97M-V": 0.38, "PBE0-D3(BJ)": 0.6, "r²SCAN-D4": 0.53, "B2GP-PLYP-D3(BJ)": 0.48, "CCSD(T)": 0.42}], "agreement": {"margin": 0.05, "all methods": {"on_each_member's_sign": {"agree": 2, "disagree": 0}, "on_each_pair's_order": {"agree": 1, "disagree": 0}}, "PBE0-D3(BJ) against ωB97M-V": {"on_each_member's_sign": {"agree": 2, "disagree": 0}, "on_each_pair's_order": {"agree": 1, "disagree": 0}, "mean_difference": 0.235, "mean_absolute_difference_as_percent_of_the_mean_size": 42.0, "mean_absolute_difference_in_changes_between_members_as_percent_of_their_mean_size": 8.3}, "r²SCAN-D4 against ωB97M-V": {"on_each_member's_sign": {"agree": 2, "disagree": 0}, "on_each_pair's_order": {"agree": 1, "disagree": 0}, "mean_difference": 0.17, "mean_absolute_difference_as_percent_of_the_mean_size": 30.4, "mean_absolute_difference_in_changes_between_members_as_percent_of_their_mean_size": 11.1}, "B2GP-PLYP-D3(BJ) against ωB97M-V": {"on_each_member's_sign": {"agree": 2, "disagree": 0}, "on_each_pair's_order": {"agree": 1, "disagree": 0}, "mean_difference": 0.085, "mean_absolute_difference_as_percent_of_the_mean_size": 15.2, "mean_absolute_difference_in_changes_between_members_as_percent_of_their_mean_size": 8.3}, "CCSD(T) against ωB97M-V": {"on_each_member's_sign": {"agree": 2, "disagree": 0}, "on_each_pair's_order": {"agree": 1, "disagree": 0}, "mean_difference": 0.035, "mean_absolute_difference_as_percent_of_the_mean_size": 6.2, "mean_absolute_difference_in_changes_between_members_as_percent_of_their_mean_size": 2.8}}}]}